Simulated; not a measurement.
{"formula": "TiVS4", "space_group": "C2/m", "property": "electric field gradients and quadrupole couplings", "method": {"name": "r²SCAN+rVV10", "program": "dft", "known_error": "In our tests on 74 crystals, none a known magnet or with a U, 83 quadrupole couplings lay typically 10% from the measured ones, but small ones can be far off, and in four salts with nearly degenerate d orbitals Fe's Mössbauer splittings were mostly 1.6 to 3 times too large."}, "notes": ["The gradients are for atoms at rest. Vzz is the tensor's principal value of largest size. A coupling is the size of eQVzz/h, for the isotope's tabulated quadrupole moment Q (Stone, IAEA, INDC(NDS)-0833, 2021). A site's number counts its element's sites in the structure's order.", "The gradients are those of the magnetic state, whose order, uneven filling of the orbitals or slight distortion can give a site a gradient or an asymmetry that the structure's symmetry forbids. Where it makes a site's atoms differ, the largest is given. An NQR line leaves out the hyperfine field of that order, which would split it.", "The remaining notes are on the crystal's structure and ground state.", "Without a U, r²SCAN+rVV10 can turn an insulating sulfide or selenide with moments into a metal, as r²SCAN did GaV₄S₈ in our tests, though most such metals had no gap in HSE06 either.", "r²SCAN+rVV10 can give a metal moments that are too large, or that the real one lacks, and can choose the wrong order."], "caution": "Some of these results are doubtful; see the notes after them.", "values": {"sites": {"Ti": {"Vzz_1e21_V_per_m2": -2.85, "asymmetry": 0.58, "isotope": "49Ti", "quadrupole_coupling_size_MHz": 17.0, "highest_NQR_line_MHz": 3.52}, "V": {"Vzz_1e21_V_per_m2": 3.38, "asymmetry": 0.17, "Vzz_axis": "along b", "isotope": "51V", "quadrupole_coupling_size_MHz": 4.25, "highest_NQR_line_MHz": 0.909}, "S1": {"Vzz_1e21_V_per_m2": -2.48, "asymmetry": 0.24, "isotope": "33S", "quadrupole_coupling_size_MHz": 4.16, "highest_NQR_line_MHz": 2.1}, "S2": {"Vzz_1e21_V_per_m2": -2.95, "asymmetry": 0.58, "isotope": "33S", "quadrupole_coupling_size_MHz": 4.96, "highest_NQR_line_MHz": 2.61}}}, "structure": {"cell": {"a": 12.859, "b": 3.325, "c": 5.772, "beta": 116.45}, "sites": [["Ti", "2a", 0, 0, 0], ["V", "2d", 0, 0.5, 0.5], ["S", "4i", 0.1226, 0, 0.4607], ["S", "4i", 0.3757, 0, 0.0454]], "relaxed_in": "r²SCAN+rVV10", "starting_structure": "a calculated one from the Alexandria database"}, "ground_state": {"method": "r²SCAN+rVV10", "program": "dft", "energy_above_hull_meV_per_atom": 35, "magnetic_order": "ferromagnetic", "kind_of_order_is_decided_in_this_method": false}, "notes_on_the_results": {"notes": ["By Löwdin's projections, V's d orbitals hold 3.68 electrons, and dxy + dx²−y² − (dxz + dyz)/2 − dz² is +0.16, with z along the axis of Vzz. These counts move charge from anions to cations, so they compare only between sites with like neighbours, and to about 0.03 electron. A positive imbalance makes Vzz more positive, but uneven p orbitals, which aren't counted, often outweigh it.", "At Ti, S1 and S2, a coarser mesh of k-points may change the gradient by up to a quarter, or by 0.04 × 10²¹ V/m² where it is small.", "The remaining notes are on the crystal's structure and ground state.", "The magnetic order is undecided, since the lowest states are too close to rank with confidence."]}, "run_times": {"this_property": ["r²SCAN+rVV10 single point with electric field gradients, 2 runs (6 atoms, spin-polarised): 41 s (1,728 k-points) and 90 s (3,645 k-points) on 16 vCPUs (AMD EPYC).", "r²SCAN+rVV10 single point (6 atoms, 800 k-points, spin-polarised): 26 s on 16 vCPUs (AMD EPYC).", "Together these used 42 vCPU-minutes."]}}